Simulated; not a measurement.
{"formula": "Nd2Ti2O5S2", "space_group": "I4/mmm", "property": "point defect", "of": {"defect": "S vacancy"}, "method": {"name": "DD-RSH-CAM supercell at one k-point, with the atoms held where r²SCAN left them after a search in PBEsol, and corrected for its size", "program": "VASP 6.6.1, with our DFT code for the band gap and the permittivities, and pydefect 0.10.1 for the correction", "known_error": "Seven anion vacancies' levels were 0.2 eV from measured ones on average."}, "notes": ["Charges from +2 to 0 were calculated, in a supercell of 99 atoms whose images lie 11.5 Å apart. There, at one mean-value k-point, away from Γ, VASP relaxed five defect structures with PBEsol, and then, with r²SCAN, the best at each charge that the defect held. A relaxation stops, often at its first step in the second functional, once it is predicted to gain under 4 meV more in the first or 8 meV in the second, and that gain is counted. One that runs out of steps may have up to 50 meV left. The size correction (after Kumagai and Oba) uses a static permittivity of 24 to 117 by axis.", "The remaining notes are on the crystal's structure and ground state.", "Nd is calculated as trivalent, with its 4f electrons held in the core, so their moment and levels are left out. Its PAW file is pslibrary's, regenerated with an added f projector that was set by agreement with VASP.", "The gap in r²SCAN is typically 20 to 30% too narrow, by our tests."], "caution": "Some of these results are doubtful; see the notes after them.", "values": {"stable_charges": null, "transition_levels": null}, "structure": {"cell": {"a": 3.847, "c": 23.306}, "sites": [["Nd", "4e", 0, 0, 0.3349], ["Ti", "4e", 0, 0, 0.0769], ["O", "2a", 0, 0, 0], ["O", "8g", 0, 0.5, 0.0958], ["S", "4e", 0, 0, 0.2032]], "relaxed_in": "r²SCAN", "starting_structure": "a measured one from the Crystallography Open Database"}, "ground_state": {"method": "r²SCAN", "program": "our DFT code", "energy_above_hull_meV_per_atom": 0, "magnetic_order_without_4f_moments": "none"}, "notes_on_the_results": {"notes": ["VASP then ran DD-RSH-CAM on two of the defect's structures and on the perfect cell, with the atoms held. Those are the states that were stable in r²SCAN or might become so, and the hybrid hasn't tested any other charge. The valence-band top is the perfect cell's highest level, moved by r²SCAN's step from its k-point to the true top, and the gap of 2.8 eV is DD-RSH-CAM's by our DFT code. The 4f electrons of Nd are held in the core, so any band edge, level or trapping that they would bring is left out. DD-RSH-CAM's share of exact exchange falls from 100% at short range to 16% at long range, which is the inverse of the crystal's electronic permittivity, and is half way between at 0.4 Å. Where a band edge is made of d levels whose shell isn't full, DD-RSH-CAM's gap can be far too wide: by 1 to 3 eV in the monoxides from MnO to NiO (Liu et al., 2020, J. Phys.: Condens. Matter 32, 015502). In our tests it is 0.7 eV too wide in TiO₂, whose shell is empty, and in LiCoO₂, whose cobalt has no moment, it is 6.5 eV where HSE06 gives 4.2.", "Its levels in DD-RSH-CAM aren't settled, since at a charge of +1 a carrier has a wide orbital, which in so small a cell gains up to 0.2 eV too much by exchange with itself.", "Counting from the valence-band top, the study from r²SCAN's energies, in HSE06's gap of 2.0 eV, has (+2/+1) shallow, about 0.01 eV from the conduction-band bottom by a hydrogen-like model; (+1/0) shallow, under 0.01 eV from the conduction-band bottom by a hydrogen-like model.", "These further numbers aren't settled. By DD-RSH-CAM's own states, at +2 and +1, (+2/+1) lies 0.42 eV below the conduction-band bottom. The energy of so spread an electron depends on the cell. At its one k-point, the perfect crystal's lowest empty level lies 0.14 eV above the conduction-band bottom, and the electron gains up to 0.25 eV by exchange with itself."]}, "run_times": {"this_property": ["Our DFT code, r²SCAN DFPT permittivity and Born charges with their ground state (11 atoms, 128 k-points, 512-point k-mesh for the field's response in a reduced basis, 1,536-point k-mesh for the sum of the electric susceptibility): 3.6 min on 16 vCPUs (AMD EPYC).", "Our DFT code, RPA@r²SCAN dielectric matrix at one q-point with its ground state (11 atoms, 9 k-points, 719 empty bands, 150 eV screening cutoff): 14 s on 16 vCPUs (Intel Xeon).", "Our DFT code, DD-RSH-CAM single point (11 atoms, 147 k-points): 72 s on 16 vCPUs (Intel Xeon).", "Our DFT code, DD-RSH-CAM's screened stand-in single point with band energies (11 atoms, 147 k-points, bands at 2 k-points): 1.7 min on 16 vCPUs (Intel Xeon).", "Our DFT code, r²SCAN single point (11 atoms, 49 k-points): 8 s on 4 vCPUs (Intel Xeon).", "Our DFT code, HSE06 single point with band energies (11 atoms, 147 k-points, bands at 2 k-points): 2.1 min on 16 vCPUs (Intel Xeon).", "Our DFT code, r²SCAN single point with band energies (11 atoms, 144 k-points, bands at 4 k-points): 9 s on 4 vCPUs (Intel Xeon).", "Our DFT code, r²SCAN DFPT Γ-point phonons, permittivity and Born charges with their ground state (11 atoms, 128 k-points, 512-point k-mesh for the field's response in a reduced basis, 1,536-point k-mesh for the sum of the electric susceptibility): 11 min on 16 vCPUs (AMD EPYC).", "pydefect, finite-size charge corrections, 8 runs: 2 to 3 s each on 4 vCPUs, summing to 21 s.", "Its runs, timed or not, include those on the perfect crystal, and the semilocal search for the defect's structures."]}}